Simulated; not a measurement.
{"formula": "Fe3Si", "space_group": "Fm-3m", "property": "lattice thermal conductivity", "of": {"temperature_K": 600}, "method": {"name": "the phonons' Boltzmann equation with three-phonon, four-phonon and isotope scattering but none by electrons or spins, and wave-like tunnelling between branches, on forces from r²SCAN", "program": "The DFT code, phono3py 4.13 and FourPhonon 1.3, with our own scripts for the force constants", "known_error": "In our test on six metals, against the lattice's part in published calculations that have the electrons' scattering, three came within 15% and three were about 2 to 4 times too high, and four carbides and nitrides that we checked for their high values were 4 to 9 times too high."}, "notes": ["The conductivity is a mean over directions, for the perfect lattice as it is at 0 K, whether or not that survives to this temperature.", "The force constants were fitted to the forces in 72 randomly displaced supercells, without the long-range forces of Born charges, which need a gap.", "The forces are those of the ferromagnetic state that was calculated, at 0 K. Heat that the spins carry is left out, and so is their scattering of phonons. That scattering would lower the lattice's part, above all where the spins are disordered.", "In r²SCAN the crystal has no gap, or one of under 0.1 eV. Heat that electrons carry, which is most of a good metal's, is left out, and so is their scattering of phonons. In our test, InAs, InSb and black phosphorus, whose calculated gaps are under 0.1 eV, came within 13% of their measured conductivities. Cu, TiC and θ-TaN came within 15% of the lattice's part in published calculations that have that scattering, but W was 4 times as high. Al was about 2 to 3.5 times as high as published even without it. TiN, HfN, TaC and NbC, which were checked for their high values, were 4 to 9 times as high as published lattice parts.", "The strongest bonds set the cubic forces' share, which says little of a loosely held atom.", "The carriers' medians are weighted by the heat that each mode carries, and that of the free path needn't be the product of the other two. These medians follow whichever modes still carry the heat, so more scattering can raise them.", "Branches are counted from the lowest at each wavevector.", "The phonons' mesh has 3,375 wavevectors, and a listed mode's share of the heat is that of all its equivalent wavevectors together. The modes nearest Γ also stand for the longer waves that the mesh misses, so their shares, and those of the lowest frequencies, depend on the mesh.", "Tunnelling between branches is in the conductivity, and is left out of the shares of the heat and of the medians. Tunnelling isn't calculated again for any figure in grains, with one isotope or without four-phonon scattering.", "The grains' walls are taken to scatter every phonon.", "The heat capacity and the diffusivity too are the vibrations' alone.", "The supercells' electrons are smeared by 0.2 eV, which weakens any anomaly that comes from the Fermi surface.", "Wavevectors q are in the reciprocal axes of the conventional cell.", "The remaining notes are on the crystal's structure and ground state.", "A real form can lie above another if it is made at high pressure or temperature. DFT can also misrank two forms, as r²SCAN puts rutile above anatase, and hcp Co above bcc.", "r²SCAN puts the magnetic metals Cr, Fe and Co too low in energy beside many of their compounds, so one that has been made can seem unstable, most of all where that element is among its competing phases.", "r²SCAN can give a metal moments that are too large, or that the real one lacks, and can choose the wrong order."], "structure": {"cell": {"a": 5.621}, "sites": [["Fe", "4a", 0, 0, 0], ["Fe", "8c", 0.25, 0.25, 0.25], ["Si", "4b", 0.5, 0.5, 0.5]], "relaxed_in": "r²SCAN", "starting_structure": "a measured one from the Crystallography Open Database"}, "values": {"conductivity_W_per_m_K": 6.3, "isotopically_pure_conductivity_W_per_m_K": 6.3, "conductivity_in_100_nm_grains_W_per_m_K": 6.0, "lattice_thermal_diffusivity_mm2_per_s": 1.7, "isochoric_heat_capacity_MJ_per_m3_K": 3.62, "heat_carriers": {"median_free_path_nm": 3.1, "median_speed_km_per_s": 3.3, "median_lifetime_ps": 1.0, "percent_of_heat_capacity_that_carries_half_the_heat": 9.6}, "frequency_below_which_heat_is_carried_cm-1": {"50%": 155, "90%": 272}, "percent_of_heat_by_frequency_cm-1": {"0 to 50": 11, "50 to 100": 18, "100 to 150": 19, "150 to 200": 16, "200 to 250": 18, "250 to 300": 15, "over 300": 2}, "percent_of_heat_by_branch": {"1": 24, "2": 14, "3": 18, "4": 8, "5": 10, "6": 7, "7 to 12": 18}, "modes_that_carry_the_most_heat": [{"branch": 3, "at": "q = (1/15, 1/15, 1/15)", "equivalent_wavevectors": 8, "frequency_cm-1": 48, "speed_km_per_s": 6.9, "lifetime_ps": 6.7, "percent_of_heat": 2.2}, {"branch": 3, "at": "q = (1/5, 1/15, 1/15)", "equivalent_wavevectors": 24, "frequency_cm-1": 82, "speed_km_per_s": 6.6, "lifetime_ps": 2.0, "percent_of_heat": 1.4}, {"branch": 2, "at": "q = (1/5, 1/15, 1/15)", "equivalent_wavevectors": 24, "frequency_cm-1": 52, "speed_km_per_s": 4.2, "lifetime_ps": 4.1, "percent_of_heat": 1.1}, {"branch": 1, "at": "q = (1/3, 1/5, 1/15)", "equivalent_wavevectors": 48, "frequency_cm-1": 49, "speed_km_per_s": 4.8, "lifetime_ps": 1.5, "percent_of_heat": 1.0}, {"branch": 2, "at": "q = (2/15, 0, 0)", "equivalent_wavevectors": 6, "frequency_cm-1": 35, "speed_km_per_s": 4.3, "lifetime_ps": 10, "percent_of_heat": 1.0}, {"branch": 1, "at": "q = (2/15, 0, 0)", "equivalent_wavevectors": 6, "frequency_cm-1": 35, "speed_km_per_s": 4.3, "lifetime_ps": 10, "percent_of_heat": 1.0}, {"branch": 3, "at": "q = (2/15, 0, 0)", "equivalent_wavevectors": 6, "frequency_cm-1": 39, "speed_km_per_s": 5.0, "lifetime_ps": 7.8, "percent_of_heat": 1.0}, {"branch": 1, "at": "q = (4/15, 2/15, 0)", "equivalent_wavevectors": 24, "frequency_cm-1": 41, "speed_km_per_s": 5.8, "lifetime_ps": 2.0, "percent_of_heat": 0.9}], "heat_capacity_weighted_anharmonic_linewidth_percent_of_frequency": 3.7, "cubic_forces_at_classical_thermal_displacements_percent_of_harmonic": 20, "four_phonon_percent_of_heat_carrying_phonons_scattering": 8, "tunnelling_percent_of_conductivity": 11}, "ground_state": {"method": "r²SCAN", "program": "dft", "energy_above_hull_meV_per_atom": 15, "magnetic_order": "ferromagnetic"}, "notes_on_the_results": {"notes": ["The conductivity would be 9% higher without four-phonon scattering, and 7% lower in the relaxation-time approximation.", "Our own correction for the longest sound waves, which phono3py's mesh samples poorly, gives 3% of the conductivity.", "A separate calculation of its harmonic spectrum, by frozen waves, found no imaginary mode at its own wavevectors.", "The remaining notes are on the crystal's structure and ground state.", "The crystal lies 15 meV per atom above another structure of this formula, one from our own calculations in space group Pm-3n."]}, "run_times": {"this_property": ["Drawing of randomly displaced supercells: 1 s on 4 vCPUs (Intel Xeon).", "r²SCAN single point, 76 runs (spin-polarised): from 42 s (16 atoms, 100 k-points) to 5.4 min (28 atoms, 98 k-points) on 16 vCPUs, summing to 2.5 h.", "phono3py and FourPhonon, phonon Boltzmann transport with three-phonon scattering and randomly sampled four-phonon processes, after a fit of force constants to given forces (4 atoms, 3,375 three-phonon q-points): 1.7 min on 16 vCPUs (Intel Xeon).", "Together these used 40 vCPU-hours."]}}